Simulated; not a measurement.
{"material": "Ruddlesden–Popper Sr₅Ti₄O₁₃, as a (001) film at +2% biaxial strain", "wanted": "its permittivity, soft modes and gap, as a capacitor's dielectric", "series": ["Ruddlesden–Popper Srₙ₊₁TiₙO₃ₙ₊₁, as a (001) film at +2% biaxial strain: n changes", "Ruddlesden–Popper Sr₅Ti₄O₁₃, as a (001) film under biaxial strain: the strain changes"], "method": "Plane-wave PAW DFT in VASP 6.6.1 (a patched build, r10), at 0 K and without spin, in a neutral periodic cell, Sr₁₀Ti₈O₂₆. It has a cutoff of 600 eV, mostly the GW potentials, a correction for Pulay stress, and 16 k-points, moved a quarter of a step off Γ. The learned potential PET-MAD searched for distortions from 33 shaken starts, and PBEsol relaxed its lowest 3 minima and went on from the lowest. Each functional relaxed the atoms and the lattice itself, and went on downhill wherever a vibration at Γ was unstable, alone or with a strain, whose stiffness was taken from the learned potential. So only distortions with this cell's period were tried. The film is a bulk cell with no surfaces, which can stretch and shear out of its plane. Its strain is counted from the stress-free cell's lattice in the same functional, made tetragonal at its own volume, and is positive in tension. Force constants are by central differences: along all 129 directions in PBEsol, and along the soft and polar ones (24 in r²SCAN+rVV10 and 23 in the LDA) in the others, with PBEsol's between the rest. Optical permittivities and Born charges are by perturbation theory, which VASP doesn't have for meta-GGAs. So each permittivity that is labelled r²SCAN+rVV10 has that functional's structure and forces, but PBEsol's optical part and Born charges on that structure. For fields of 1 MV/cm, the atoms are relaxed at fixed strain under the field's forces on their zero-field Born charges, with the symmetry that the field leaves. Gaps are on a finer mesh through Γ. A hybrid's is for the r²SCAN+rVV10 structure, as PBEsol's gap there plus the hybrid's change from it on a coarse mesh. The dielectric-dependent hybrid is PBE0 with its share of exact exchange set to 1 over PBEsol's mean optical permittivity there.", "definitions": "Permittivities are relative and at fixed strain, for one domain with classical ions at 0 K, and have no part from moving walls, hopping defects or carriers. a, b and c are the conventional axes of the ideal Ruddlesden–Popper structure, as this cell deforms them. Where it shears them, values along a, b and c are along the three perpendicular directions that lie nearest to them. A mean is a third of the trace. A numerical range is for every force constant being 0.1 eV/Å² stiffer or softer, and a permittivity is given as over a value where a direction that carries a dipole is too flat to resolve. The permittivity between two fields is the change in electric displacement over the change in field, each applied to the relaxed cell. An axis's soft mode is the lowest transverse vibration that gives at least a tenth of the ions' permittivity along it, or else the one that gives most. Where several give about a tenth, a slight change in the forces can change which that is. Even with no strain, a film's plane can split equal vibrations, and so their share. A negative frequency is an imaginary one. A polar distortion is one that allows a polarisation which the ions on their ideal sites wouldn't, and may be only a dopant's off-centring. Shifts are from the nearest ideal sites, less the anions' mean shift. Their polarisation has no part from the electrons, and includes that of the atoms that move around a dopant or vacancy, which isn't ferroelectricity. Space groups hold within 0.012 Å, and coordinations are Hoppe's effective ones. A cell's framework is the bonds of the cations on Ti's sites, up to 1.3 times each one's mean length. The cell counts as its phase while it keeps most of the ideal framework's bonds, gains few others, and keeps roughly its shape, so it may be tilted, distorted, or rebuilt around a dopant.", "known_errors": ["Against measurements, where the first method is judged by marks that were set beforehand. In these checks alone, a cell with any polar distortion counts as having a 1/ε of 0, since none of the measured crystals is ferroelectric.", "1/ε of titanates and KTaO₃ at room temperature, in r²SCAN+rVV10, PBEsol and the LDA: 5 values are off by a mean 46%, 61% and 32%, or with signs −43%, −61% and −12% (mark 20%). That misses. Scored again afterwards, with each polar cell's own permittivity: 5 values are off by a mean 36%, 42% and 32%, or with signs −33%, −41% and −12%.", "1/ε of rutile, titanates and BaZrO₃ under 50 K, in r²SCAN+rVV10, PBEsol and the LDA: 6 values are off by a mean 32%, 49% and 31%, or with signs −27%, −49% and −2.7% (mark 20%). That misses.", "1/ε between undoped oxides or their axes, in r²SCAN+rVV10, PBEsol and the LDA: 20 changes are off by 23%, 24% and 26% of their mean size (mark 50%); the sign is right in 20, 20 and 20 of 20 (mark 80%). That passes. Scored again afterwards, with each polar cell's own permittivity: 20 changes are off by 24%, 26% and 26% of their mean size; the sign is right in 20, 19 and 20 of 20.", "Whether a crystal, alloy or strained film is ferroelectric when cold, in r²SCAN+rVV10, PBEsol and the LDA: it's right in 17, 15 and 17 of 19 (mark 80%). That passes.", "Anatase's soft mode under strain, with no measurement on strained rutile, in r²SCAN+rVV10, PBEsol and the LDA: 3 changes are off by 113%, 121% and 62% of their mean size (mark 50%); the sign is right in 3, 3 and 3 of 3 (mark 100%). That misses.", "SrTiO₃'s permittivity between ±1 MV/cm at room temperature, from a fit that is probably extrapolated, and which of two directions in rutile a field lowers more, in r²SCAN+rVV10, PBEsol and the LDA: 1 value is off by 39%, 54% and 17%, or with signs 39%, 54% and 17% (mark 30%); the sign is right in 1, 1 and 1 of 1 (mark 100%). That misses.", "Undoped oxides' soft modes at room temperature, in r²SCAN+rVV10, PBEsol and the LDA: 11 values are off by a mean 17%, 27% and 15%, or with signs −14%, −27% and −9% (mark 15%). That misses.", "Lattice constants from rutile to RuO₂, IrO₂ and SnO₂, in r²SCAN+rVV10, PBEsol and the LDA: 6 changes are off by 10%, 17% and 16% of their mean size (mark 20%); the sign is right in 6, 6 and 6 of 6 (mark 100%). That passes.", "Undoped oxides' lattice constants at room temperature, in r²SCAN+rVV10, PBEsol and the LDA: 12 values are off by a mean 0.2%, 0.3% and 1.2%, or with signs −0.2%, −0.3% and −1.2% (mark 0.5%). That passes.", "Undoped oxides' optical permittivity, which for the first method is PBEsol's on its structure, in r²SCAN+rVV10, PBEsol and the LDA: 7 values are off by a mean 15%, 16% and 15%, or with signs 15%, 16% and 15% (mark 10%). That misses.", "Undoped oxides' gaps, mostly optical ones, in HSE06, the dielectric-dependent hybrid, r²SCAN+rVV10, PBEsol and the LDA: 18 values are off by a mean 8%, 6%, 29%, 42% and 40%, or with signs −2.6%, 3.0%, −29%, −42% and −40% (mark 10%); 11 changes are off by 38%, 20%, 38%, 48% and 43% of their mean size (mark 50%); the sign is right in 10, 11, 10, 9 and 10 of 11 (mark 80%). That passes.", "A ferroelectric cell's permittivity is that of one frozen domain. So a dopant or strain that makes it more polar can lower it here, and yet raise it at room temperature, by bringing the Curie point nearer. No such permittivity has a check against measurements.", "A finer k-mesh moved a soft mode's force constant by up to 0.1 eV/Å² in rutile, anatase and SrTiO₃, which is about 3% of a permittivity of 100, and 30% of one of 1,000. Equivalent axes can differ by as much. Four cases were repeated whole on finer meshes, which moved their gaps by under 1%.", "In the first 63 repeats in Quantum ESPRESSO, with other potentials, PBEsol's 1/ε differed by a median 3%. Soft crystals differed more: KTaO₃'s permittivity was about 330 here and 2,500 there, and BaO's 109 and 75.", "The learned potential slightly favours polar forms. Of the first 135 cells that were searched again from another seed, two ended lower, by 1 and 4 meV per formula unit. "], "doubts": ["Some of these results are doubtful; see the notes after them."], "static_permittivity_normal_to_the_film": {"r²SCAN+rVV10": 34.6, "PBEsol": 36.3, "LDA": 33.7}, "static_permittivity_along_a_b_c": {"r²SCAN+rVV10": [84.8, 84.8, 34.6], "PBEsol": [75.9, 75.9, 36.3], "LDA": [102, 102, 33.7]}, "mean_static_permittivity": {"r²SCAN+rVV10": 68.1, "PBEsol": 62.7, "LDA": 78.9}, "principal_static_permittivities": {"r²SCAN+rVV10": [34.6, 61.1, 109], "PBEsol": [36.3, 57.5, 94.3], "LDA": [33.7, 81.7, 121]}, "optical_permittivity_along_a_b_c": {"PBEsol on the r²SCAN+rVV10 structure": [5.49, 5.49, 5.58], "PBEsol": [5.46, 5.46, 5.55], "LDA": [5.6, 5.6, 5.63]}, "normal to the film": {"static_permittivity's_numerical_range": {"r²SCAN+rVV10": [34.1, 35.1], "PBEsol": [35.6, 37.4], "LDA": [33.1, 34.4]}, "permittivity_between_fields_of_±1_MV_per_cm": {"r²SCAN+rVV10": 34.6, "PBEsol": 36.2, "LDA": 33.6}, "polarisation_gained_in_each_field_uC_per_cm2": {"r²SCAN+rVV10": [2.97, 2.97], "PBEsol": [3.12, 3.12], "LDA": [2.89, 2.89]}, "energy_stored_in_each_field_J_per_cm3": {"r²SCAN+rVV10": [1.48, 1.48], "PBEsol": [1.56, 1.56], "LDA": [1.44, 1.44]}}, "soft_mode_along_a_b_c_per_cm": {"r²SCAN+rVV10": [122, 122, 173], "PBEsol": [60, 60, 164], "LDA": [53, 53, 176]}, "its_share_of_the_ions'_permittivity": {"r²SCAN+rVV10": [0.33, 0.33, 0.2], "PBEsol": [0.11, 0.11, 0.1], "LDA": [0.13, 0.13, 0.14]}, "the_cell's_lowest_and_highest_optical_vibration_per_cm": {"PBEsol": [50, 802]}, "gap_eV": {"r²SCAN+rVV10": 2.43, "PBEsol": 2.13, "LDA": 2.01, "HSE06": 3.58, "dielectric-dependent hybrid": 3.68}, "dielectric-dependent_hybrid's_share_of_exact_exchange": 0.181, "space_group": {"r²SCAN+rVV10": "Cmc2_1, with a polar distortion", "PBEsol": "Cmc2_1, with a polar distortion", "LDA": "Cmc2_1, with a polar distortion"}, "a_b_c_A": {"r²SCAN+rVV10": [3.971, 3.971, 35.405], "PBEsol": [3.964, 3.964, 35.28], "LDA": [3.925, 3.925, 34.96]}, "angles_deg": {"r²SCAN+rVV10": [90.0, 90.0, 90.0], "PBEsol": [90.0, 90.0, 90.0], "LDA": [90.0, 90.0, 90.0]}, "volume_per_formula_unit_A3": {"r²SCAN+rVV10": 279.09, "PBEsol": 277.12, "LDA": 269.27}, "mean_polar_shift_of_Ti_along_a_b_c_A": {"r²SCAN+rVV10": [-0.092, 0.092, 0.0], "PBEsol": [-0.1, 0.1, 0.0], "LDA": [-0.079, 0.079, 0.0]}, "polarisation_of_the_ions'_shifts_by_formal_charges_uC_per_cm2": {"r²SCAN+rVV10": 17.8, "PBEsol": 19.8, "LDA": 16.1}, "mean_angle_at_the_anions_that_join_octahedra_deg": {"r²SCAN+rVV10": 172.9, "PBEsol": 170.9, "LDA": 171.2}, "as_a_film": {"normal_along_a_b_c": [0.0, 0.0, 1.0], "mean_stress_in_the_plane_GPa": {"r²SCAN+rVV10": 4.6, "PBEsol": 3.9, "LDA": 4.8}, "energy_over_the_stress-free_cell_meV_per_formula_unit": {"r²SCAN+rVV10": 178.6, "PBEsol": 143.0, "LDA": 173.4}}, "what_explains_them_in_r²SCAN+rVV10": {"by_element": {"Sr": {"mean_bond_A": 2.721, "shortest_bond_A": 2.459, "coordination": 10.3, "largest_shift_A": 0.12, "mean_PBEsol_born_charge_along_a_b_c_e": [2.5, 2.5, 2.64]}, "Ti": {"mean_bond_A": 1.951, "shortest_bond_A": 1.88, "coordination": 5.7, "largest_shift_A": 0.14, "mean_PBEsol_born_charge_along_a_b_c_e": [6.36, 6.36, 6.4]}, "O": {"largest_shift_A": 0.11, "mean_PBEsol_born_charge_along_a_b_c_e": [-2.92, -2.92, -2.98]}}, "framework's_bonds": {"ideal": 48, "lost": 0, "new": 0}, "valence_edge": {"over_the_mean_potential_at_the_oxygen_cores_eV": 122.14, "elements'_shares": {"O": 0.98}}, "conduction_edge": {"over_the_mean_potential_at_the_oxygen_cores_eV": 124.57, "elements'_shares": {"Ti": 0.9, "O": 0.06}}}, "changes": {"from": "Ruddlesden–Popper Sr₅Ti₄O₁₃, as a (001) film at 0% biaxial strain", "1000 over the static permittivity normal to the film": {"r²SCAN+rVV10": 8.3, "PBEsol": 8.1, "LDA": 7.1, "methods_agree_on_the_sign": "yes"}, "1000 over the mean static permittivity": {"r²SCAN+rVV10": 12.2, "PBEsol": 15.1, "LDA": 7.9, "methods_agree_on_the_sign": "yes"}, "the permittivity between fields of ±1 MV/cm normal to the film": {"r²SCAN+rVV10": -13.6, "PBEsol": -14.7, "LDA": -10.5, "methods_agree_on_the_sign": "yes"}, "the gap, in eV": {"r²SCAN+rVV10": 0.18, "PBEsol": 0.29, "LDA": 0.17, "HSE06": 0.2, "dielectric-dependent hybrid": 0.29, "methods_agree_on_the_sign": "yes"}}, "r²SCAN+rVV10_structure": {"cell_A": [[3.971, 3.971, 0.0], [3.971, -3.971, 0.0], [-1.985, -1.985, -17.702]], "fractional_positions": {"Sr": "0.2165 0.4935 0.4247; 0.1065 0.4885 0.2157; 0.0014 0.4875 0.0000; 0.7082 0.9935 0.4247; 0.2835 0.9935 0.5753; 0.6092 0.9885 0.2157; 0.3935 0.9885 0.7843; 0.4986 0.9875 0.0000; 0.7918 0.4935 0.5753; 0.8908 0.4885 0.7843", "Ti": "0.3365 0.4870 0.6717; 0.4454 0.4831 0.8910; 0.1635 0.9870 0.3283; 0.8353 0.9870 0.6717; 0.0546 0.9831 0.1090; 0.9456 0.9831 0.8910; 0.6647 0.4870 0.3283; 0.5544 0.4831 0.1090", "O": "0.0912 0.2556 0.6769; 0.0856 0.7556 0.6769; 0.1963 0.2576 0.8875; 0.1912 0.7576 0.8875; 0.2684 0.5093 0.5634; 0.4079 0.5119 0.7825; 0.4144 0.2556 0.3231; 0.5830 0.2554 0.6708; 0.3088 0.2576 0.1125; 0.6952 0.2580 0.8950; 0.2316 0.0093 0.4366; 0.7950 0.0093 0.5634; 0.0921 0.0119 0.2175; 0.8746 0.0119 0.7825; 0.0185 0.0125 0.0000; 0.4088 0.7556 0.3231; 0.5878 0.7554 0.6708; 0.3037 0.7576 0.1125; 0.6998 0.7580 0.8950; 0.9170 0.7554 0.3292; 0.9122 0.2554 0.3292; 0.8048 0.7580 0.1050; 0.8002 0.2580 0.1050; 0.7050 0.5093 0.4366; 0.6254 0.5119 0.2175; 0.4815 0.5125 0.0000"}}, "notes_on_the_results": {"doubts": ["In r²SCAN+rVV10, PBEsol and the LDA the cell is polar, so its permittivity may be a frozen ferroelectric's, and far from that at room temperature."]}, "run_times": ["a search with the learned potential PET-MAD, 2 runs (44 atoms): 276 to 287 s each on 16 vCPUs (AMD EPYC).", "PBEsol relaxation in VASP, 9 runs (44 atoms): 771 to 1,420 s each on 32 vCPUs (AMD EPYC).", "PBEsol forces on displaced atoms in VASP, 24 runs (44 atoms): 1,046 to 4,051 s each on 32 vCPUs (AMD EPYC, Intel Xeon).", "r²SCAN+rVV10 relaxation in VASP, 3 runs (44 atoms): 2,046 to 5,275 s each on 32 vCPUs (AMD EPYC).", "PBEsol permittivity and Born charges by perturbation theory in VASP, 3 runs (44 atoms): 5,285 to 7,466 s each on 32 vCPUs (AMD EPYC, Intel Xeon).", "r²SCAN+rVV10 forces on displaced atoms in VASP, 23 runs (44 atoms): 844 to 2,172 s each on 32 vCPUs (AMD EPYC, Intel Xeon).", "r²SCAN+rVV10 relaxation under constant forces in VASP (44 atoms): 2,767 s on 32 vCPUs (Intel Xeon).", "r²SCAN+rVV10 levels on a fine mesh in VASP (44 atoms): 734 s on 32 vCPUs (AMD EPYC).", "PBEsol relaxation under constant forces in VASP (44 atoms): 1,243 s on 32 vCPUs (AMD EPYC).", "PBEsol levels on a fine mesh in VASP, 3 runs (44 atoms): 337 to 576 s each on 32 vCPUs (AMD EPYC, Intel Xeon).", "LDA relaxation in VASP, 2 runs (44 atoms): 873 to 1,110 s each on 32 vCPUs (AMD EPYC, Intel Xeon).", "LDA forces on displaced atoms in VASP, 7 runs (44 atoms): 761 to 2,112 s each on 32 vCPUs (AMD EPYC).", "LDA permittivity and Born charges by perturbation theory in VASP (44 atoms): 4,503 s on 32 vCPUs (AMD EPYC).", "LDA relaxation under constant forces in VASP, 2 runs (44 atoms): 683 to 1,290 s each on 32 vCPUs (AMD EPYC).", "LDA levels on a fine mesh in VASP (44 atoms): 473 s on 32 vCPUs (AMD EPYC).", "HSE06 single point in VASP, 2 runs (44 atoms): 2,619 to 2,925 s each on 32 vCPUs (AMD EPYC).", "dielectric-dependent hybrid single point in VASP (44 atoms): 2,513 s on 32 vCPUs (Intel Xeon)."]}